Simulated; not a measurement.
{"formula": "CeCu2Si2", "space_group": "I4/mmm", "property": "relaxed structure and ground state", "method": {"name": "BEEF-vdW", "program": "VASP 6.6.1", "in_general": "The crystal is relaxed with density functional theory in VASP, a plane-wave PAW code, using BEEF-vdW, a nonlocal van der Waals functional that was trained on molecules, solids and surfaces, with spin. DFT starts from a learned potential's guess (PET-MAD or PET-OMat) where that lies near the starting structure, and from the starting structure too where the guess goes far. A few collinear magnetic orders are tried wherever a moment survives, and the relaxation keeps the starting symmetry unless such an order lowers it. All this is at 0 K, for perfectly ordered crystals, without zero-point energy, spin–orbit coupling or a Hubbard U. VASP gives the energies, forces and stresses, and our own optimiser moves the atoms and the cell, with the stress corrected for the finite cutoff."}, "notes": ["Ce's 4f electrons are in the valence. Functionals often place such levels poorly, and we haven't tested BEEF-vdW on them."], "structure": {"cell": {"a": 4.101, "c": 9.954}, "sites": [["Ce", "2a", 0, 0, 0], ["Cu", "4d", 0, 0.5, 0.25], ["Si", "4e", 0, 0, 0.3805]], "relaxed_in": "BEEF-vdW", "starting_structure": "a measured one from the Crystallography Open Database", "before_relaxation": {"space_group": "I4/mmm", "cell": {"a": 4.092, "c": 9.91}, "sites": [["Ce", "2a", 0, 0, 0], ["Cu", "4d", 0, 0.5, 0.25], ["Si", "4e", 0, 0, 0.3794]]}}, "values": {"volume_Å3_per_atom": 16.74, "density_g_per_cm3": 6.42, "formation_energy_eV_per_atom": -0.554, "band_gap_eV": 0.0, "magnetic_order": "antiferromagnetic", "net_spin_moment_μB_per_formula_unit": 0.0, "largest_atomic_spin_moment_μB": 0.75}, "measured": ["Measured at 198 K: a = 4.092 Å and c = 9.910 Å (Cao et al., Crystal Growth & Design, 2011; COD 4500157). The relaxed volume is 0.9% larger. In the measured cell, the relaxed fractional coordinates put every atom within 0.02 Å of its measured place."], "notes_on_the_results": {"notes": ["Relaxed CeCu₂Si₂: space group I4/mmm, 5 atoms in the primitive cell, 16.74 Å³ per atom, 6.42 g/cm³", "Neighbours: Ce has 8 Si at 3.13 Å and 8 Cu at 3.22 Å. Cu has 4 Si at 2.43 Å, 4 Cu at 2.90 Å and 4 Ce at 3.22 Å. Si has 1 Si at 2.38 Å, 4 Cu at 2.43 Å and 4 Ce at 3.13 Å.", "Formation energy: −0.554 eV per atom, from fcc Ce (space group Fm-3m), fcc Cu (space group Fm-3m) and Si (space group Fd-3m).", "Magnetism: antiferromagnetic, with no net moment. Spins are opposed in half of the Ce–Ce pairs at 4.10 Å and in half at 5.76 Å. The spins form alternating (101) layers, 3.8 Å apart. The moments within atomic spheres, whose radii are about 0.4 of each atom's shortest bond and so grow with it, are Ce ±0.75 μB.", "This is the lowest state found from five collinear starts. On the structure relaxed from parallel spins, rougher runs with fewer k-points give the states these energies in meV per Ce, by the share of Ce–Ce pairs that are opposed: this order (half at 4.10 Å, half at 5.76 Å and all at 5.80 Å), −16.9; parallel, 0; none at 4.10 Å, all at 5.76 Å and none at 5.80 Å, +1.6; all at 4.10 Å, half at 5.76 Å and none at 5.80 Å, +4.1. With the full k-points, and relaxed only where that promised a gain, this state lies 12.1 meV per Ce below parallel spins. This order promised next to none, so its structure is the one to which the parallel start relaxed. The list leaves out the state without moments, which lies at +20.", "Band gap (BEEF-vdW): none, so it is a metal. The density of states at the Fermi level, averaged over about 0.1 eV, is 0.82 per eV per atom."]}, "run_times": {"this_calculation": ["VASP, BEEF-vdW single point, 8 runs: from 28 s (5 atoms, 288 k-points, light settings) to 13 min (10 atoms, 288 k-points, spin-polarised) on 16 vCPUs, summing to 36 min.", "The learned potential PET-OMat, finite-difference Hessian to precondition DFT's relaxation (5 atoms): 13 s on 4 vCPUs (Intel Xeon).", "VASP, BEEF-vdW relaxation (5 atoms, 243 k-points, spin-polarised, 3 steps): 4.0 min on 16 vCPUs (Intel Xeon).", "VASP, BEEF-vdW single point with band energies (10 atoms, 288 k-points, bands at 232 k-points, spin-polarised): 19 min on 16 vCPUs (AMD EPYC).", "Together these used 16 vCPU-hours."]}}